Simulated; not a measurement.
{"formula": "Cu3VO6", "space_group": "Cmc2_1", "property": "piezoelectric response", "method": {"name": "r²SCAN, from the Berry phases and stresses of strained cells, the Born charges and the vibrations at Γ, at 0 K, with those charges from Berry phases, and with the electronic permittivity in HSE06, in its magnetic order", "program": "dft", "known_error": "In our tests of r²SCAN on three crystals like wurtzite, d₃₃ was 2 to 20% from the measured one, and a soft crystal's coefficients, or those whose electrons' and atoms' parts largely cancel, can be much further off; none of those tests was on a magnet."}, "notes": ["Perturbation theory here doesn't take r²SCAN with spin, so the electronic permittivity, on which k² and g rest in part, is HSE06's. In our tests HSE06's electronic permittivity was 5% below the measured one in MnO, and 7 to 25% below PBEsol+U's in four oxides.", "The coefficients are the independent ones of one domain, in Voigt's notation, with x along a and y in the plane of a and b. e is for a held strain, and d for a free crystal. Both change sign in the inverted crystal.", "The remaining notes are on the crystal's structure and ground state.", "r²SCAN can choose the wrong magnetic order, or give one to a crystal that really has none."], "caution": "The crystal's structure or ground state is in some doubt; see the notes after the results.", "values": {"largest_longitudinal_e_C_per_m2": 0.19, "largest_longitudinal_d_pC_per_N": 3.8, "largest_shear_d_pC_per_N": 7.6, "size_of_hydrostatic_d_pC_per_N": 0.8, "largest_longitudinal_g_mV_m_per_N": 33.4, "largest_thickness_coupling_k2_percent": 0.3, "largest_shear_thickness_coupling_k2_percent": 1.6, "largest_clamped_film_e31f_C_per_m2": 0.75, "largest_harvesting_figure_GPa": 4.3, "e_C_per_m2": {"e15": -0.06, "e24": -0.1, "e31": 0.68, "e32": -0.04, "e33": -0.19}, "d_pC_per_N": {"d15": -1.7, "d24": -5.0, "d31": 4.7, "d32": -2.9, "d33": -2.7}, "elastic_constants_GPa": {"C11": 201, "C12": 34.6, "C13": 63.2, "C22": 60.6, "C23": 12.4, "C33": 166, "C44": 19.6, "C55": 36.5, "C66": 21.8}}, "structure": {"cell": {"a": 7.934, "b": 11.853, "c": 5.303}, "sites": [["Cu", "4a", 0, 0.0074, 0], ["Cu", "8b", 0.181, 0.3916, 0.13], ["V", "4a", 0, 0.3018, 0.5988], ["O", "4a", 0, 0.3374, 0.9235], ["O", "4a", 0, 0.4192, 0.3877], ["O", "8b", 0.1581, 0.0036, 0.7493], ["O", "8b", 0.1693, 0.2247, 0.5321]], "relaxed_in": "r²SCAN", "starting_structure": "a calculated one from the Alexandria database"}, "ground_state": {"method": "r²SCAN", "program": "dft", "energy_above_hull_meV_per_atom": 64, "magnetic_order": "antiferromagnetic"}, "notes_on_the_results": {"notes": ["The longitudinal e is largest in size along c, at −0.19 C/m². Of that, −0.37 comes from the electrons with the atoms held, and +0.18 from the atoms' shifts, to which the vibration at 736 cm⁻¹ (81% O and 19% V, by kinetic energy) gives +0.27.", "A plate's most nearly longitudinal thickness vibration has a coupling k² of up to 0.3%, with the plate's normal along (x, y, z) = (0.85, 0.00, 0.52). Along it, the static permittivity with the cell held is 10.2, and the stiffness against stretching is 173 GPa. A shear thickness vibration's k² is up to 1.6%, with the normal along (x, y, z) = (0.58, 0.00, 0.81). Its motion is along (x, y, z) = (0.80, 0.00, −0.59), with an e of 0.32 C/m² in size and a stiffness at zero field of 57.8 GPa. The static permittivity along that normal is 12.7.", "In a film that its substrate holds in the plane, the transverse coefficient e₃₁,f, which is the charge on its faces for a stretch in the plane, is up to 0.75 C/m² in size, with the film's normal along c. With that normal, e₃₁,f is +0.75 C/m² for a stretch along (x, y, z) = (1.00, 0.00, 0.00), against −0.03 for one across that. Of the +0.75, +0.32 comes from the electrons with the atoms held, and +0.43 from the atoms' shifts, to which the vibration at 74 cm⁻¹ (82% Cu and 17% O, by kinetic energy) gives +0.52. The harvesting figure e₃₁,f²/ε is up to 4.3 GPa, with the normal along c, where the film's relative permittivity is 14.9.", "In size, the largest longitudinal d is 3.8 pC/N, along (x, y, z) = (0.00, 0.70, 0.71). The largest voltage coefficient g of a plate with electrodes on its faces, which is d over the free crystal's permittivity, both along its normal, is 33.4 mV m/N, along (x, y, z) = (0.00, 0.78, 0.63). The largest shear coefficient of any cut is 7.6 pC/N in size, with the field along c, and the shear in the plane normal to the field. The hydrostatic coefficient, which is the polarisation that an equal pressure on all sides gives, is 0.8 pC/N in size. For a field along the polar axis, in whichever sense gives the larger result, the least of the three principal strain coefficients is −2.9 pC/N.", "For comparison, the crystal was relaxed again and calculated wholly in PBEsol, with a U of 7 eV on Cu and 2.4 eV on V. Its volume there is 1.0% larger. Its gap on the k-mesh is then 0.82 eV. That gives a largest longitudinal e of 0.31 C/m² and d of 2.8 pC/N. That relaxation, and any run in PBEsol with phonons or Berry phases, count in this record's times, but not in its values.", "The remaining notes are on the crystal's structure and ground state.", "Without a U, the gap in r²SCAN of a compound with moments on an open d shell can be several times too narrow."]}, "run_times": {"this_property": ["r²SCAN finite-difference Γ-point phonons with their ground state (40 atoms, 48 k-points, spin-polarised): 40 min on 16 vCPUs (Intel Xeon 6975P-C).", "r²SCAN single point with Berry-phase polarisation, 9 runs (40 atoms, 140 k-points, spin-polarised): 4.2 to 13 min each on 4 vCPUs (Intel Xeon), summing to 70 min.", "r²SCAN single point with Berry-phase polarisation, 10 runs (40 atoms, 140 k-points, spin-polarised): 8 to 9 s each on one H100 GPU, summing to 83 s.", "r²SCAN single point with Berry-phase polarisation, 23 runs (40 atoms, spin-polarised): from 87 s to 5.6 min (both of those: 140 k-points) on 16 vCPUs, summing to 75 min.", "HSE06 single point (40 atoms, 16 k-points, spin-polarised): 2.7 min on 16 vCPUs (Intel Xeon).", "HSE06 DFPT permittivity and Born charges with their ground state (40 atoms, 16 k-points, further k-points of its own for the field's response, spin-polarised): 15 min on 32 vCPUs (AMD EPYC).", "PBEsol+U single point, 4 runs (40 atoms, spin-polarised): from 33 s (24 k-points) to 4.4 min (96 k-points) on 4 vCPUs, summing to 9.9 min.", "PBEsol+U search for the lowest filling of the orbitals (40 atoms, 6 k-points, spin-polarised, light settings): 5.5 min on 4 vCPUs (Intel Xeon Platinum 8488C).", "PBEsol+U relaxation (40 atoms, 36 k-points, spin-polarised, 7 steps): 2.1 min on 4 vCPUs (Intel Xeon 6975P-C).", "PBEsol+U single point with band energies (40 atoms, 96 k-points, bands at 85 k-points, spin-polarised): 2.4 min on 16 vCPUs (Intel Xeon 6975P-C).", "PBEsol+U single point with band energies, 2 runs (40 atoms, 96 k-points, spin-polarised): 5.1 min (bands at 17 k-points) and 6.2 min (bands at 36 k-points) on 4 vCPUs (Intel Xeon).", "PBEsol+U DFPT Γ-point phonons, permittivity and Born charges with their ground state (40 atoms, 48 k-points, further k-points of its own for the field's response, spin-polarised): 19 min on 16 vCPUs (AMD EPYC).", "PBEsol+U single point with Berry-phase polarisation, 7 runs (40 atoms, 105 k-points, spin-polarised): 1.8 to 3.0 min each on 16 vCPUs (Intel Xeon), summing to 15 min.", "Together these used 56 vCPU-hours and 83 s of an H100."]}}